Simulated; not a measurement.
{"formula": "CaPtO3", "space_group": "Cmcm", "property": "relaxed structure and ground state", "method": {"name": "r²SCAN+D4", "program": "dft", "in_general": "The crystal is relaxed with density functional theory in a plane-wave PAW code, using r²SCAN+D4, with spin. That is r²SCAN, a meta-GGA functional, with the D4 correction for dispersion forces. DFT starts from a learned potential's guess (PET-MAD or PET-OMat) where that lies near the starting structure, and from the starting structure too where the guess goes far. A few collinear magnetic orders are tried wherever a moment survives, and the relaxation keeps the starting symmetry unless such an order lowers it. All this is at 0 K, for perfectly ordered crystals, without zero-point energy, spin–orbit coupling or a Hubbard U. D4 adds an attraction between pairs of atoms, whose strength goes by their elements, their numbers of neighbours and their estimated charges, and a term for triples. For many elements the pairs' strength can change abruptly with the number of neighbours, which put steps of up to 40 meV per atom in the energies of their measured crystals as we scaled the cells. Such steps turned up with Be, Na, Mg, K, Ca, Cr, Mn, Fe, Co, Ni, Rb, Sr, Tc, Ru, Pd, In, Sn, Cs, Ba, Eu, Re, Os, Tl and Pb, though seldom with some of them. Smaller ones, of up to about 7 meV per atom, also turned up with some of the other elements, most often Mo and W."}, "notes": ["The dispersion term of r²SCAN+D4 can change abruptly with an atom's number of neighbours. As we scaled measured crystals' cells, this put steps of up to 25 meV per atom in the energies of some with Ca. We didn't check this crystal or its elements' references for such a step. One could make its cell and energy wrong."], "structure": {"cell": {"a": 3.135, "b": 9.854, "c": 7.335}, "sites": [["Ca", "4c", 0, 0.2493, 0.25], ["Pt", "4a", 0, 0, 0], ["O", "4c", 0, 0.9166, 0.25], ["O", "8f", 0, 0.3716, 0.5474]], "relaxed_in": "r²SCAN+D4", "starting_structure": "a measured one from the Crystallography Open Database", "before_relaxation": {"space_group": "Cmcm", "cell": {"a": 3.126, "b": 9.92, "c": 7.351}, "sites": [["Ca", "4c", 0, 0.25, 0.25], ["Pt", "4a", 0, 0, 0], ["O", "4c", 0, 0.9253, 0.25], ["O", "8f", 0, 0.377, 0.5451]]}}, "values": {"volume_Å3_per_atom": 11.33, "density_g_per_cm3": 8.3, "formation_energy_eV_per_atom": -1.825, "band_gap_eV": 1.68, "least_direct_gap_eV": 1.78, "magnetic_order": "none"}, "measured": ["Measured at an unlisted temperature: a = 3.126 Å, b = 9.920 Å and c = 7.351 Å (Ohgushi et al., Physics and Chemistry of Minerals, 2008; COD 9010961). That crystal was made under high pressure. The relaxed volume is 0.6% smaller. In the measured cell, the relaxed fractional coordinates put every atom within 0.09 Å of its measured place."], "notes_on_the_results": {"notes": ["Relaxed CaPtO₃: space group Cmcm, 10 atoms in the primitive cell, 11.33 Å³ per atom, 8.30 g/cm³", "Neighbours: Ca has 8 O (2 at 2.28, 4 at 2.47 and 2 at 2.49 Å) [1 more O at 3.28 Å]. Pt has 6 O (2 at 2.01 and 4 at 2.04 Å) [PtO₆ octahedron, angles 80 to 100°]. O1 has 2 Pt at 2.01 Å (132° apart) and 2 Ca at 2.28 Å. O2 has 2 Pt at 2.04 Å (100° apart) and 3 Ca (2 at 2.47 and 1 at 2.49 Å). The shortest Ca–Pt distance is 3.07 Å, Ca–Ca 3.14 Å and Pt–Pt 3.14 Å.", "Formation energy: −1.825 eV per atom, from fcc Ca (space group Fm-3m), fcc Pt (space group Fm-3m) and O₂ molecules.", "Magnetism: no moments survive from a start with parallel spins.", "Band gap (r²SCAN+D4): 1.68 eV, indirect, from a point near k = (0.45, 1, 0) to a point near k = (0.34, 1, 0.3). The least direct gap is 1.78 eV, at a point near k = (0.37, 1, 0). Here k is in the reciprocal axes of the conventional cell."]}, "run_times": {"this_calculation": ["r²SCAN+D4 single point, 2 runs (10 atoms): 8 s (96 k-points, spin-polarised) and 10 s (400 k-points) on 4 vCPUs (AMD EPYC).", "r²SCAN+D4 relaxation (10 atoms, 96 k-points, 6 steps): 8 s on 4 vCPUs (AMD EPYC).", "r²SCAN+D4 single point with band energies, 2 runs (10 atoms, 96 k-points): 5 s (bands at 31 k-points) and 7 s (bands at 101 k-points) on 4 vCPUs (AMD EPYC).", "Together these used 2.5 vCPU-minutes."]}}